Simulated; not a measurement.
{"formula": "C24H30F8N2O6", "space_group": "P-1", "property": "orbital make-up of the electronic states", "method": {"name": "r²SCAN+rVV10, with Löwdin's projections of the states", "program": "our DFT code", "known_error": "In our tests on 61 crystals, our DFT code and VASP agreed within 0.05 eV on a centre and 1 point on a share nine times in ten, but another choice of orbitals often changes a share by 10 to 60% of itself, and typically moves a centre by 0.1 eV, or by 0.3 for an early metal's d and 0.7 for a metal's p."}, "notes": ["Our DFT code projects the states on free atoms' orbitals, made orthogonal by Löwdin's method, and our own script averages over energy, so counts and shares are approximate.", "A shell's centre is the mean energy of the middle 80% of its filled states, over all its element's atoms, and its marks are the means around their 10% and 90% points. Its count includes its share of the bonds, so a formally empty shell has one too.", "Energies are from the valence-band top, and states are counted down to −12 eV. A shell may have gaps between its marks, so its centre is a mean and needn't be a level. Weight in a distant band can pull a mark far out, and the centre too.", "The shares of the highest filled and the lowest empty state are means over any states that are degenerate with them. Those within 0.3 eV can differ, since a flatter band nearby can outweigh that state.", "The remaining notes are on the crystal's structure and ground state.", "In a crystal of molecules, the gap in r²SCAN+rVV10 was typically 35 to 45% narrower than by G₀W₀ in our tests."], "caution": "Some of these results are doubtful; see the notes after them.", "values": {"filled_shells": {"C 2p": {"electrons_per_atom": 2.6, "centre_eV": -6.01, "lower_mark_eV": -10.0, "upper_mark_eV": -1.9}, "H 1s": {"electrons_per_atom": 0.7, "centre_eV": -5.92, "lower_mark_eV": -10.5, "upper_mark_eV": -1.9}, "O 2p": {"electrons_per_atom": 4.4, "centre_eV": -4.12, "lower_mark_eV": -8.9, "upper_mark_eV": -1.0}, "N 2p": {"electrons_per_atom": 4.1, "centre_eV": -5.49, "lower_mark_eV": -9.8, "upper_mark_eV": -0.1}, "F 2p": {"electrons_per_atom": 5.3, "centre_eV": -6.68, "lower_mark_eV": -9.9, "upper_mark_eV": -4.0}}, "shares_within_0.3_eV_of_the_valence_band_top_percent": {"C 2p": 54, "N 2p": 37, "F 2p": 6, "O 2p": 1, "the rest": 2}, "shares_within_0.3_eV_of_the_conduction_band_bottom_percent": {"C 2p": 71, "F 2p": 6, "N 2p": 4, "H 1s": 4, "the rest": 15}, "shares_of_the_highest_filled_state_percent": {"C 2p": 48, "N 2p": 42, "F 2p": 6, "O 2p": 1, "the rest": 3}, "shares_of_the_lowest_empty_state_percent": {"C 2p": 34, "H 1s": 13, "F 2p": 7, "N 2p": 3, "O 2p": 1, "the rest": 43}}, "structure": {"cell": {"a": 8.779, "b": 9.552, "c": 9.578, "alpha": 117.36, "beta": 104.53, "gamma": 102.81}, "sites": [["C", "2i", 0.0263, 0.3, 0.2829], ["C", "2i", 0.0596, 0.4796, 0.3274], ["C", "2i", 0.1454, 0.0922, 0.2076], ["C", "2i", 0.2183, 0.3545, 0.9354], ["C", "2i", 0.2387, 0.2291, 0.8011], ["C", "2i", 0.2938, 0.0588, 0.1692], ["C", "2i", 0.2823, 0.5184, 0.9699], ["C", "2i", 0.2683, 0.7594, 0.5126], ["C", "2i", 0.3177, 0.2641, 0.7064], ["C", "2i", 0.3617, 0.5557, 0.8767], ["C", "2i", 0.3837, 0.4298, 0.7409], ["C", "2i", 0.4153, 0.8768, 0.6859], ["H", "2i", -0.052, 0.5093, 0.3404], ["H", "2i", 0.0258, -0.0156, 0.104], ["H", "2i", 0.0361, 0.2955, 0.3973], ["H", "2i", 0.1042, 0.7861, 0.8162], ["H", "2i", 0.0792, 0.4913, 0.2237], ["H", "2i", 0.1538, 0.1001, 0.3274], ["H", "2i", 0.1653, 0.3273, 0.0149], ["H", "2i", 0.1678, 0.8104, 0.5096], ["H", "2i", 0.2799, 0.9295, 0.1376], ["H", "2i", 0.2967, 0.0662, 0.0586], ["H", "2i", 0.3103, 0.7532, 0.4118], ["H", "2i", 0.3765, 0.8791, 0.787], ["H", "2i", 0.461, 0.3678, 0.5443], ["H", "2i", 0.4587, 1.0068, 0.7133], ["H", "2i", 0.4928, 0.5804, 0.6672], ["O", "2i", 0.1488, 0.2478, 0.2237], ["O", "2i", 0.2065, 0.5943, 0.4838], ["O", "2i", 0.4487, 0.1813, 0.3166], ["N", "2i", 0.4713, 0.4663, 0.656], ["F", "2i", 0.1838, 0.0672, 0.7621], ["F", "2i", 0.2694, 0.6483, 0.0999], ["F", "2i", 0.3375, 0.1372, 0.5795], ["F", "2i", 0.4239, 0.7188, 0.9189]], "relaxed_in": "r²SCAN+rVV10", "starting_structure": "a measured one from the Crystallography Open Database"}, "ground_state": {"method": "r²SCAN+rVV10", "program": "our DFT code", "energy_above_hull_meV_per_atom": 324, "magnetic_order": "none"}, "notes_on_the_results": {"notes": ["What a shell has below the lowest energy that is counted, as in the 2s bands of N, O and F, is left out, so its count can be short. That limit may run through a band here, so the marks and centres of C 2p and H 1s may depend on it.", "The rest of the states lies in shells that aren't named, such as most elements' outer s, or in no orbital, as between the atoms. At the lowest empty state it is so large that the named shells are a poor description.", "The remaining notes are on the crystal's structure and ground state.", "The crystal's relaxation moved far from the starting structure.", "Its volume ends 9% smaller than in the measured structure from which it began. The calculation leaves out thermal and zero-point expansion."]}, "run_times": {"this_property": ["Our DFT code, r²SCAN+rVV10 single point with density of states (70 atoms, 4×4×4 k-mesh, 7×7×7 k-mesh for the density of states): 6.6 min on 16 vCPUs (Intel Xeon)."]}}